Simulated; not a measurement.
{"formula": "PbTaS2", "space_group": "P6_3/mmc", "property": "surface energy and work function", "of": {"face": "(1 0 -1 1)", "terminations": ["Pb, with S at 0.47 Å beneath it as cut", "S, with S at 0.49 Å and Ta at 0.73 Å beneath it as cut"]}, "method": {"name": "r²SCAN on a slab", "program": "dft", "known_error": "In our r²SCAN tests, work functions were 0.2 eV too low on average and up to 0.7 (37 faces of 16 crystals), and five elements' mean surface energies within 21% of measurement; compounds' are untested."}, "notes": ["The surface stress is rough: in our test on one face of a metal, it went from 0.8 to 1.9 N/m with the mesh and the thickness.", "The cut breaks 6.6 Pb–Pb (3.36 Å), 6.6 Ta–S (2.48 Å), 6.6 Ta–Ta (3.36 Å) and 1.6 Pb–S (2.94 Å) bonds per nm², for the two new faces together.", "The slab's two sides differ, so its energy and stress are their means, and any pair of numbers is in the order of the terminations.", "The slab is bare and stoichiometric. A learned potential (PET-OMat) chose its cut and starting positions, from which r²SCAN relaxed it, with its middle held. A reconstruction may have been missed, and no other thickness was tried.", "The values leave out spin–orbit coupling."], "values": {"mean_surface_energy_J_per_m2": 1.07, "work_function_eV": [4.2, 4.63], "mean_tensile_surface_stress_averaged_over_directions_N_per_m": 0.2, "outer_atoms_move_out_from_slab_middle_A": [{"Pb": -0.02}, {"S": -0.11}]}, "structure": {"cell": {"a": 3.362, "c": 17.92}, "sites": [["Pb", "2a", 0, 0, 0], ["Ta", "2c", "1/3", "2/3", 0.25], ["S", "4e", 0, 0, 0.1642]], "relaxed_in": "r²SCAN", "starting_structure": "a calculated one from the Materials Project", "slab": {"atoms": 32, "thickness_A": 11.5, "surface_cell": {"a": 3.36, "b": 18.23, "gamma": 84.7}}}, "ground_state": {"method": "r²SCAN", "program": "dft", "energy_above_hull_meV_per_atom": 0, "magnetic_order": "none"}, "notes_on_the_results": {"notes": ["Another cut of this face gives 0.97 J/m², as the mean of its two sides.", "Another cut of this face gives 1.07 J/m²."]}, "run_times": {"this_property": ["The learned potential PET-OMat, first guess at the structure, which DFT may not use (8 atoms): 8 s on 4 vCPUs (Intel Xeon).", "The learned potential PET-OMat, screening and relaxations of candidate slabs, 3 runs (at most 112 atoms): from 2.4 min (1 face) to 5.8 min (14 faces) on 16 vCPUs (AMD EPYC), summing to 11 min.", "r²SCAN relaxation in a fixed cell (8 atoms, 121 k-points, cell with vacuum, 4 steps): 14 s on 4 vCPUs (Intel Xeon 6975P-C).", "r²SCAN single point, 2 runs (8 atoms): 18 s (1,156 k-points) and 22 s (289 k-points, cell with vacuum) on 4 vCPUs (Intel Xeon 6975P-C).", "r²SCAN relaxation in a fixed cell, 5 runs (cell with vacuum): from 27 s (32 atoms, 33 k-points, 6 steps) to 3.7 min (64 atoms, 12 k-points, 6 steps) on 16 vCPUs, summing to 6.5 min.", "r²SCAN single point, 7 runs: from 29 s (32 atoms, 68 k-points, cell with vacuum) to 6.5 min (64 atoms, 27 k-points, cell with vacuum) on 16 vCPUs, summing to 14 min.", "r²SCAN single point, 2 runs (8 atoms): 2.1 min (1,564 k-points) and 2.2 min (1,173 k-points) on 4 vCPUs (Intel Xeon).", "Together these used 8.8 vCPU-hours.", "These runs were for 6 cuts of its faces together."]}}